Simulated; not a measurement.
{"formula": "La2Cu5Au5", "space_group": "Pmmm", "property": "plasma frequency and Fermi velocity", "method": {"name": "r²SCAN", "program": "The DFT code and BoltzTraP2 26.3.1", "known_error": "In our tests on 28 metals, its plasma frequencies missed the measured ones by 13% in the median and were mostly too high, most of all in the magnets Fe and FeSn, at 1.7 and 2.6 times the measured."}, "notes": ["BoltzTraP2 interpolated the bands from 7530 irreducible k-points. The sums over the Fermi surface are at 300 K, without spin–orbit coupling. The plasma frequency is Drude's, unscreened. All electrons are taken to have one mean free path λ, which isn't calculated. Correlations that make electrons heavier are left out."], "values": {"plasma_frequency_eV": 4.89, "rms_fermi_velocity_1e5_m_per_s": 5.88, "resistivity_times_mean_free_path_1e-16_ohm_m2": 13.2, "lowest_plasma_frequency_eV": 3.81, "highest_plasma_frequency_eV": 6.27, "resistivity_times_mean_free_path_along_best_axis_1e-16_ohm_m2": 9.18, "resistivity_times_mean_free_path_along_worst_axis_1e-16_ohm_m2": 18.8}, "structure": {"cell": {"a": 4.351, "b": 5.284, "c": 9.606}, "sites": [["La", "1a", 0, 0, 0], ["La", "1g", 0, 0.5, 0.5], ["Cu", "1d", 0.5, 0, 0.5], ["Cu", "4v", 0.5, 0.2488, 0.2595], ["Au", "1f", 0.5, 0.5, 0], ["Au", "2q", 0, 0, 0.333], ["Au", "2r", 0, 0.5, 0.1825]], "relaxed_in": "r²SCAN", "starting_structure": "a calculated one from the Alexandria database"}, "ground_state": {"method": "r²SCAN", "program": "dft", "energy_above_hull_meV_per_atom": 78, "magnetic_order": "none"}, "notes_on_the_results": {"notes": ["The plasma frequency is 6.27 eV along a, 4.23 along b and 3.81 along c, with a root mean square of 4.89. On their own k-mesh, these sums have 0.49 states per eV and atom at the Fermi level.", "The resistivity times λ is 9.18 × 10⁻¹⁶ Ω m² along a, 15.2 along b and 18.8 along c, with a harmonic mean of 13.2."]}, "run_times": {"this_property": ["r²SCAN single point with band energies, 24 runs (12 atoms, 210 k-points): from 14 s (bands at 72 k-points) to 79 s (bands at 320 k-points) on 16 vCPUs (Intel Xeon), summing to 13 min.", "BoltzTraP2, band interpolation and Boltzmann transport, 5 runs (12 atoms): from 4 s (7 bands, 72 irreducible k-points) to 66 s (9 bands, 2,821 irreducible k-points) on 4 vCPUs (Intel Xeon), summing to 94 s.", "BoltzTraP2, band interpolation and Boltzmann transport (12 atoms, 8 bands, 7,530 irreducible k-points): 3.1 min on 32 vCPUs (Intel Xeon).", "Together these used 5.2 vCPU-hours."]}}